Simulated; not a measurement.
{"formula": "MgHf3In4", "space_group": "Pmna", "property": "electric field gradients and quadrupole couplings", "method": {"name": "r²SCAN", "program": "dft", "known_error": "In our tests on 74 crystals, 83 quadrupole couplings of various elements lay typically 10% from the measured ones, and within 25% four times in five, though small ones can be far off."}, "notes": ["The gradients are for atoms at rest. Vzz is the tensor's principal value of largest size. A coupling is the size of eQVzz/h, for the isotope's tabulated quadrupole moment Q (Stone, IAEA, INDC(NDS)-0833, 2021). A site's number counts its element's sites in the structure's order.", "Spin–orbit coupling is left out, which can move the gradients at and beside Hf and In. In our tests it moved some heavy elements' by next to nothing, and Bi's in Bi₂Se₃ by over half."], "caution": "Some of these results are doubtful; see the notes after them.", "structure": {"cell": {"a": 9.11, "b": 6.134, "c": 6.146}, "sites": [["Mg", "2a", 0, 0, 0], ["Hf", "2c", 0.5, 0.5, 0], ["Hf", "4g", 0.25, 0.255, 0.25], ["In", "2b", 0.5, 0, 0], ["In", "2d", 0, 0.5, 0], ["In", "4g", 0.25, 0.7478, 0.25]], "relaxed_in": "r²SCAN", "starting_structure": "a calculated one from the Alexandria database"}, "values": {"sites": {"Mg": {"Vzz_1e21_V_per_m2": -1.45, "asymmetry": 0.88, "isotope": "25Mg", "quadrupole_coupling_size_MHz": 6.96, "highest_NQR_line_MHz": 1.88}, "Hf1": {"Vzz_1e21_V_per_m2": 19.5, "asymmetry": 0.89, "isotope": "177Hf", "quadrupole_coupling_size_MHz": 1590, "highest_NQR_line_MHz": 312}, "Hf2": {"Vzz_1e21_V_per_m2": -11.9, "asymmetry": 0.81, "isotope": "177Hf", "quadrupole_coupling_size_MHz": 970, "highest_NQR_line_MHz": 193}, "In1": {"Vzz_1e21_V_per_m2": -16.9, "asymmetry": 0.15, "Vzz_axis": "at 29° to its shortest bond (to Hf)", "isotope": "115In", "quadrupole_coupling_size_MHz": 315, "highest_NQR_line_MHz": 52.5}, "In2": {"Vzz_1e21_V_per_m2": -17.9, "asymmetry": 0.23, "Vzz_axis": "at 63° to its shortest bond (to Mg)", "isotope": "115In", "quadrupole_coupling_size_MHz": 335, "highest_NQR_line_MHz": 55.6}, "In3": {"Vzz_1e21_V_per_m2": 12.7, "asymmetry": 0.18, "Vzz_axis": "at 90° to its shortest bond (to Hf)", "isotope": "115In", "quadrupole_coupling_size_MHz": 237, "highest_NQR_line_MHz": 39.4}}}, "ground_state": {"method": "r²SCAN", "program": "dft", "energy_above_hull_meV_per_atom": 49, "magnetic_order": "none"}, "notes_on_the_results": {"notes": ["By Löwdin's projections, In1's p orbital along the axis of Vzz holds 0.97 electrons, and the two across it 0.72 each on average; In2's p orbital along the axis of Vzz holds 0.99 electrons, and the two across it 0.72 each on average; In3's p orbital along the axis of Vzz holds 0.74 electrons, and the two across it 0.88 each on average. These counts move charge from anions to cations, so they compare only between sites with like neighbours, and to about 0.03 electron. In our tests such counts followed large changes of a gradient, but not always those of about 10%.", "At Mg, Hf1 and Hf2, a coarser mesh of k-points may change the gradient by up to a quarter, or by 0.04 × 10²¹ V/m² where it is small.", "Where the asymmetry is near 1, Vzz's sign and axis say little."]}, "run_times": {"this_property": ["r²SCAN single point with electric field gradients, 2 runs (16 atoms): 16 s (560 k-points) and 35 s (280 k-points) on 16 vCPUs.", "r²SCAN single point (16 atoms, 280 k-points): 14 s on 16 vCPUs (AMD EPYC).", "Together these used 17 vCPU-minutes."]}}